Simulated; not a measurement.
{"formula": "Ag2Zn2Ga5", "space_group": "P-1", "property": "Bader charges", "method": {"name": "r²SCAN, with Bader's analysis of the density", "program": "our DFT code", "known_error": "In our tests on over 100 crystals, our DFT code's and VASP's mean charges of an element differed by 0.01 e in the median, and by about 0.3 e at most, in perchlorates, where our DFT code's match a calculation with all the electrons."}, "notes": ["Sites are numbered by element in the order of the structure's list, and are given only where an element's atoms differ by 0.05 e or more.", "A Bader charge is not an oxidation state: in a salt it's usually smaller, and in an alloy it also counts how the atoms share the space.", "Our own script averages the atoms' charges, and gives any maximum of the density on a bond between two like atoms of a non-metal or metalloid to those atoms.", "Electrons between the atoms, as in an electride, count as an atom's unless the density has a maximum there."], "caution": "The crystal's structure or ground state is in some doubt; see the notes after the results.", "structure": {"cell": {"a": 4.531, "b": 6.077, "c": 5.971, "alpha": 87.48, "beta": 71.83, "gamma": 92.04}, "sites": [["Ag", "2i", 0.3325, 0.6639, 0.6682], ["Zn", "2i", 0.4236, 0.9486, 0.27], ["Ga", "1a", 0, 0, 0], ["Ga", "2i", 0.0815, 0.2776, 0.595], ["Ga", "2i", 0.2543, 0.3731, 0.0809]], "relaxed_in": "r²SCAN", "starting_structure": "a calculated one from the Alexandria database"}, "values": {"mean_charges_e": {"Ag": -0.37, "Zn": 0.17, "Ga": 0.08}, "charges_of_unlike_sites_e": {"Ga1": -0.08, "Ga2": 0.11, "Ga3": 0.13}, "mean_basin_volumes_Å3": {"Ag": 19.1, "Zn": 15.5, "Ga": 17.3}}, "ground_state": {"method": "r²SCAN", "program": "our DFT code", "energy_above_hull_meV_per_atom": 89, "magnetic_order": "none"}, "notes_on_the_results": {"notes": ["The remaining notes are on the crystal's structure and ground state.", "The crystal's relaxation moved far from the starting structure."]}, "run_times": {"this_property": ["Our DFT code, r²SCAN single point with Bader charges (9 atoms, 576 k-points): 21 s on 16 vCPUs (AMD EPYC)."]}}